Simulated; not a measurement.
{"material": "LaIr₅ on 3C-SiC(001)", "family": "contacts to silicon carbide", "design": {"semiconductor": "3C-SiC", "face": "(001)", "contact": "LaIr5"}, "name": "LaIr₅ on 3C-SiC(001)", "semiconductor": "3C-SiC", "semiconductor_face": "(001)", "contact": "LaIr5", "contact_structure": "relaxed from COD 1523280", "contact_space_group": "P6/mmm", "spin": "none, so any magnetic order is left out", "terminating_element": null, "segregated_element": null, "method": "Periodic cells of alternating semiconductor and contact, each with two interfaces and its own orientation of the contact, which takes the strain. The learned potential PET-MAD chose each cell's endings and arrangement. Our DFT code then relaxed all but the semiconductor's middle in r²SCAN (PAW, 480 eV). A barrier joins r²SCAN's Fermi level to the bulk's HSE06 band edges through the electrostatic potential in that middle, with spin–orbit coupling in the valence edge. It and the interface energy are means of the cell's two interfaces. The interface energy is against the bulk semiconductor and the strained contact, whose strain energy is the learned potential's, at the chemical potentials given, which are in the middle of any range that is left free, and against the pure element for any added atoms. That with no reservoir has each cell at the potentials that favour it least, of those that the two crystals allow. A relaxation has settled once its forces are under 0.12 eV/Å and the next step promises under 0.03 eV, or once they are under 0.35 eV/Å and two steps have gained under 0.03 eV.", "check_against_measurements": {"summary": "This method failed its comparison with measurements on such contacts. Against 8 published barriers of cleanly laid or reacted contacts on bare 6H-SiC, it was 0.39 eV off (root mean square), and 0.18 eV too high on average. Seven more, on oxygen-covered 3C-SiC, were 0.71 eV too low. Over all 15, the difference between two contacts was 0.51 eV off, which is worse than the 0.41 eV of predicting none, and had the right sign in only 12 of 23 pairs that differ by 0.2 eV or more. Most compounds, and interface energies, are unchecked. The calculated gaps are 0.11 to 0.14 eV under the measured ones in Hara's thesis (Kyoto University). So these values are this method's, and aren't known to be a real contact's.", "properties": {}}, "notes": ["every interface is clean and at 0 K; the search lets the outer 3 to 4 Å of each crystal mix, which for a reactive metal can take up most or all of the contact, as that may be only 11 Å thick", "the search is short and can miss the lowest arrangement, and the barriers have no image lowering or band bending", "the k-mesh is shifted to leave out the zone's centre, so states at a band's very edge aren't sampled; a negative barrier means that the Fermi level lies in the band, and its size is rough", "VASP supplied the band edges' small steps from the k-mesh to the true extrema, and the spin–orbit shift"], "electron_barrier_eV": 0.49, "hole_barrier_eV": 1.73, "hse06_band_gap_eV": 2.22, "interface_energy_J_per_m2": 0.71, "interface_energy_with_no_reservoir_J_per_m2": 1.13, "values_are": "means over the cells", "cells_without_a_result": 0, "barrier_standard_error_eV": 0.19, "barrier_standard_error_is": "from the 0.27 eV by which such a contact's cells usually scatter", "chemical_potentials_against_the_elements_eV": {"Si": -0.36, "C": -0.36, "La": -0.94, "Ir": -0.19}, "cells": [{"contact_face": "(11-21)", "contact_strains_percent": [5.0, -4.0], "area_angstrom2": 47.4, "formula": "C45Ir29La6Si52", "electron_barrier_eV": 0.58, "hole_barrier_eV": 1.64, "interface_energy_J_per_m2": 0.48, "k_mesh": [4, 4, 1], "largest_force_eV_per_angstrom": 0.144, "relaxation_settled": true, "thickest_mixed_layer_angstrom": 0.2, "contact_atoms": 35, "contact_atoms_over_3.6_angstrom_from_the_semiconductors": 21, "structure_from_the_learned_potential": {"lattice_angstrom": [[3.079, 6.157, 0.0], [-6.157, 3.079, 0.0], [-0.928, 1.561, 35.313]], "species": ["La", "Ir", "Ir", "Ir", "Ir", "Ir", "La", "Ir", "Ir", "Si", "Ir", "Ir", "Si", "Si", "Si", "Si", "Si", "C", "C", "C", "C", "C", "Si", "Si", "Si", "Si", "Si", "C", "C", "C", "C", "C", "Si", "Si", "Si", "Si", "Si", "C", "C", "C", "C", "C", "Si", "Si", "Si", "Si", "Si", "C", "C", "C", "C", "C", "Si", "Si", "Si", "Si", "Si", "C", "C", "C", "C", "C", "Si", "Si", "Si", "Si", "Si", "C", "C", "C", "C", "C", "Si", "Si", "Si", "Si", "Si", "C", "C", "C", "C", "C", "Si", "Si", "Si", "Si", "Si", "C", "C", "C", "C", "C", "Si", "Si", "Si", "Si", "Si", "C", "C", "C", "C", "C", "Si", "Si", "Si", "Si", "Si", "Ir", "Ir", "Si", "Ir", "Ir", "La", "Ir", "Ir", "Ir", "Ir", "Ir", "La", "Ir", "Ir", "Ir", "La", "Ir", "Ir", "Ir", "Ir", "Ir", "La", "Ir", "Ir", "Ir"], "cartesian_positions_angstrom": [[-1.075, 6.512, -14.992], [-3.907, 5.053, -14.982], [-1.03, 0.911, -15.008], [2.206, 4.49, -14.69], [-2.486, 2.99, -14.5], [-5.079, 3.115, -13.683], [0.082, 2.874, -12.832], [1.438, 5.877, -12.677], [-3.071, 4.537, -12.294], [-0.857, 5.697, -12.145], [-2.827, 7.278, -12.13], [-3.168, 1.804, -12.126], [1.727, 4.666, -10.456], [-1.494, 1.511, -10.434], [-4.634, 4.597, -10.421], [-1.507, 7.702, -10.275], [-1.752, 4.604, -10.285], [1.53, 3.111, -9.324], [1.56, 6.152, -9.285], [-1.54, 3.059, -9.27], [-4.63, 3.099, -9.239], [-1.549, 6.15, -9.197], [0.008, 3.093, -8.201], [0.019, 6.137, -8.175], [-3.081, 3.073, -8.166], [-3.106, 6.173, -8.165], [-0.005, 0.017, -8.16], [0.006, 7.688, -7.088], [0.001, 1.559, -7.088], [-3.086, 4.622, -7.086], [0.008, 4.612, -7.082], [-3.088, 7.71, -7.075], [-1.539, 4.62, -5.995], [-1.539, 7.694, -5.994], [-1.536, 1.545, -5.992], [-4.621, 4.62, -5.989], [1.537, 4.62, -5.982], [-4.618, 3.078, -4.903], [1.54, 3.079, -4.898], [1.539, 6.163, -4.9], [-1.54, 3.082, -4.902], [-1.539, 6.157, -4.903], [0.0, 6.157, -3.81], [-3.079, 3.079, -3.81], [-3.079, 6.157, -3.81], [0.0, 0.0, -3.81], [0.0, 3.079, -3.81], [-3.079, 1.539, -2.721], [-3.079, 4.618, -2.721], [-3.079, 7.696, -2.721], [0.0, 1.539, -2.721], [0.0, 4.618, -2.721], [1.539, 4.618, -1.633], [-1.539, 1.539, -1.633], [-1.539, 4.618, -1.633], [-1.539, 7.696, -1.633], [-4.618, 4.618, -1.633], [1.539, 6.157, -0.544], [-1.539, 3.079, -0.544], [-1.539, 6.157, -0.544], [-4.618, 3.079, -0.544], [1.539, 3.079, -0.544], [-3.079, 6.157, 0.544], [0.0, 0.0, 0.544], [0.0, 3.079, 0.544], [0.0, 6.157, 0.544], [-3.079, 3.079, 0.544], [-3.079, 7.696, 1.633], [0.0, 1.539, 1.633], [0.0, 4.618, 1.633], [-3.079, 1.539, 1.633], [-3.079, 4.618, 1.633], [-1.539, 4.618, 2.721], [-1.539, 7.696, 2.721], [-4.618, 4.618, 2.721], [1.539, 4.618, 2.721], [-1.539, 1.539, 2.721], [-1.539, 6.157, 3.81], [-4.618, 3.079, 3.81], [1.539, 3.079, 3.81], [1.539, 6.157, 3.81], [-1.539, 3.079, 3.81], [0.001, 3.079, 4.895], [-0.002, 6.153, 4.895], [-3.077, 3.081, 4.901], [-3.078, 6.158, 4.907], [0.0, -0.01, 4.902], [-0.012, 7.691, 5.977], [0.001, 1.537, 5.974], [0.004, 4.616, 5.991], [-3.06, 4.624, 6.004], [-3.088, 7.689, 6.015], [-1.551, 1.525, 7.045], [-4.616, 4.612, 7.06], [-1.535, 7.688, 7.089], [-1.508, 4.616, 7.101], [1.517, 4.624, 7.11], [-1.553, 3.047, 8.138], [-4.626, 3.082, 8.143], [1.521, 3.071, 8.182], [1.522, 6.181, 8.176], [-1.492, 6.153, 8.219], [-0.042, 2.725, 9.212], [-3.079, 6.093, 9.249], [-3.097, 3.137, 9.236], [-0.005, 0.031, 9.286], [0.047, 6.394, 9.377], [-2.775, 7.54, 11.039], [-2.932, 4.632, 11.054], [-0.651, 4.139, 11.112], [-3.122, 1.852, 11.202], [1.203, 5.551, 11.352], [0.528, 1.56, 11.936], [-1.142, 5.964, 12.642], [-1.624, 3.383, 13.158], [1.029, 7.039, 13.59], [0.855, 4.361, 13.816], [-3.462, 5.432, 13.697], [-1.971, 8.209, 14.064], [-0.06, 2.099, 14.96], [-2.514, 1.921, 16.105], [-4.046, 6.514, 16.104], [-1.074, 5.048, 16.069], [1.935, 5.944, 15.698], [-3.968, 4.008, 15.771], [-2.019, 8.078, 17.134], [1.487, 5.025, 18.104], [-3.044, 3.537, 18.155], [0.082, 1.818, 18.092], [-3.128, 6.034, 18.514], [0.094, 7.108, 18.474], [-0.929, 4.804, 19.383]]}, "structure_relaxed_in_r2scan": {"lattice_angstrom": [[3.079, 6.157, 0.0], [-6.157, 3.079, 0.0], [-0.874, 1.693, 35.299]], "species": ["La", "Ir", "Ir", "Ir", "Ir", "Ir", "La", "Ir", "Ir", "Si", "Ir", "Ir", "Si", "Si", "Si", "Si", "Si", "C", "C", "C", "C", "C", "Si", "Si", "Si", "Si", "Si", "C", "C", "C", "C", "C", "Si", "Si", "Si", "Si", "Si", "C", "C", "C", "C", "C", "Si", "Si", "Si", "Si", "Si", "C", "C", "C", "C", "C", "Si", "Si", "Si", "Si", "Si", "C", "C", "C", "C", "C", "Si", "Si", "Si", "Si", "Si", "C", "C", "C", "C", "C", "Si", "Si", "Si", "Si", "Si", "C", "C", "C", "C", "C", "Si", "Si", "Si", "Si", "Si", "C", "C", "C", "C", "C", "Si", "Si", "Si", "Si", "Si", "C", "C", "C", "C", "C", "Si", "Si", "Si", "Si", "Si", "Ir", "Ir", "Si", "Ir", "Ir", "La", "Ir", "Ir", "Ir", "Ir", "Ir", "La", "Ir", "Ir", "Ir", "La", "Ir", "Ir", "Ir", "Ir", "Ir", "La", "Ir", "Ir", "Ir"], "cartesian_positions_angstrom": [[-1.047, 6.403, -14.957], [-3.92, 4.944, -14.981], [-0.998, 0.785, -14.997], [2.222, 4.379, -14.685], [-2.482, 2.874, -14.518], [-5.082, 3.064, -13.638], [0.045, 2.862, -12.801], [1.351, 5.736, -12.645], [-3.119, 4.477, -12.318], [-0.885, 5.722, -12.058], [-2.824, 7.221, -12.155], [-3.11, 1.802, -12.083], [1.758, 4.679, -10.438], [-1.476, 1.512, -10.394], [-4.663, 4.594, -10.404], [-1.507, 7.694, -10.286], [-1.829, 4.588, -10.269], [1.524, 3.116, -9.324], [1.578, 6.149, -9.264], [-1.535, 3.06, -9.253], [-4.633, 3.088, -9.236], [-1.544, 6.146, -9.199], [0.009, 3.102, -8.188], [0.022, 6.131, -8.172], [-3.087, 3.065, -8.164], [-3.102, 6.177, -8.165], [0.002, 0.012, -8.146], [0.006, 7.684, -7.084], [0.004, 1.559, -7.081], [-3.09, 4.62, -7.088], [0.013, 4.615, -7.07], [-3.086, 7.703, -7.065], [-1.54, 4.623, -5.997], [-1.538, 7.692, -5.99], [-1.536, 1.546, -5.991], [-4.621, 4.621, -5.988], [1.54, 4.619, -5.976], [-4.617, 3.078, -4.901], [1.541, 3.078, -4.894], [1.54, 6.163, -4.897], [-1.542, 3.084, -4.902], [-1.539, 6.157, -4.9], [0.0, 6.157, -3.81], [-3.079, 3.079, -3.81], [-3.079, 6.157, -3.81], [0.0, 0.0, -3.81], [0.0, 3.079, -3.81], [-3.079, 1.539, -2.721], [-3.079, 4.618, -2.721], [-3.079, 7.696, -2.721], [0.0, 1.539, -2.721], [0.0, 4.618, -2.721], [1.539, 4.618, -1.633], [-1.539, 1.539, -1.633], [-1.539, 4.618, -1.633], [-1.539, 7.696, -1.633], [-4.618, 4.618, -1.633], [1.539, 6.157, -0.544], [-1.539, 3.079, -0.544], [-1.539, 6.157, -0.544], [-4.618, 3.079, -0.544], [1.539, 3.079, -0.544], [-3.079, 6.157, 0.544], [0.0, 0.0, 0.544], [0.0, 3.079, 0.544], [0.0, 6.157, 0.544], [-3.079, 3.079, 0.544], [-3.079, 7.696, 1.633], [0.0, 1.539, 1.633], [0.0, 4.618, 1.633], [-3.079, 1.539, 1.633], [-3.079, 4.618, 1.633], [-1.539, 4.618, 2.721], [-1.539, 7.696, 2.721], [-4.618, 4.618, 2.721], [1.539, 4.618, 2.721], [-1.539, 1.539, 2.721], [-1.539, 6.157, 3.81], [-4.618, 3.079, 3.81], [1.539, 3.079, 3.81], [1.539, 6.157, 3.81], [-1.539, 3.079, 3.81], [-0.001, 3.081, 4.895], [-0.004, 6.154, 4.894], [-3.078, 3.083, 4.899], [-3.079, 6.161, 4.906], [-0.001, -0.007, 4.904], [-0.018, 7.692, 5.969], [-0.002, 1.542, 5.974], [-0.0, 4.617, 5.988], [-3.063, 4.626, 5.997], [-3.093, 7.69, 6.013], [-1.56, 1.532, 7.035], [-4.616, 4.614, 7.056], [-1.54, 7.692, 7.088], [-1.514, 4.621, 7.099], [1.51, 4.625, 7.108], [-1.567, 3.054, 8.138], [-4.624, 3.084, 8.133], [1.517, 3.071, 8.184], [1.513, 6.186, 8.157], [-1.505, 6.156, 8.221], [-0.052, 2.709, 9.195], [-3.094, 6.093, 9.265], [-3.115, 3.143, 9.242], [-0.014, 0.041, 9.264], [0.046, 6.396, 9.369], [-2.721, 7.569, 11.017], [-2.914, 4.632, 11.064], [-0.643, 4.116, 11.181], [-3.093, 1.832, 11.173], [1.179, 5.523, 11.308], [0.495, 1.518, 11.907], [-1.15, 6.002, 12.612], [-1.65, 3.421, 13.232], [1.068, 7.022, 13.584], [0.967, 4.36, 13.814], [-3.444, 5.466, 13.73], [-1.843, 8.259, 14.05], [0.037, 2.085, 14.89], [-2.431, 1.912, 16.123], [-3.957, 6.533, 16.12], [-0.99, 5.021, 16.034], [2.014, 5.937, 15.67], [-3.884, 4.008, 15.773], [-1.917, 8.032, 17.114], [1.555, 5.02, 18.101], [-2.932, 3.545, 18.17], [0.176, 1.779, 18.063], [-3.057, 6.069, 18.553], [0.169, 7.125, 18.492], [-0.833, 4.765, 19.32]]}}, {"contact_face": "(11-20)", "contact_strains_percent": [1.2, -6.1], "area_angstrom2": 75.8, "formula": "C80Ir41La8Si90", "electron_barrier_eV": 0.4, "hole_barrier_eV": 1.82, "interface_energy_J_per_m2": 0.93, "k_mesh": [4, 4, 1], "largest_force_eV_per_angstrom": 0.113, "relaxation_settled": true, "thickest_mixed_layer_angstrom": 0.8, "contact_atoms": 49, "contact_atoms_over_3.6_angstrom_from_the_semiconductors": 26, "structure_from_the_learned_potential": {"lattice_angstrom": [[6.157, 6.157, 0.0], [-6.157, 6.157, 0.0], [-0.25, 3.198, 35.148]], "species": ["Ir", "Ir", "Ir", "Ir", "La", "La", "Ir", "Ir", "Ir", "Ir", "Si", "Si", "Ir", "Ir", "Ir", "Ir", "Si", "Si", "Si", "Si", "Si", "Si", "Si", "Si", "C", "C", "C", "C", "C", "C", "C", "C", "Si", "Si", "Si", "Si", "Si", "Si", "Si", "Si", "C", "C", "C", "C", "C", "C", "C", "C", "Si", "Si", "Si", "Si", "Si", "Si", "Si", "Si", "C", "C", "C", "C", "C", "C", "C", "C", "Si", "Si", "Si", "Si", "Si", "Si", "Si", "Si", "C", "C", "C", "C", "C", "C", "C", "C", "Si", "Si", "Si", "Si", "Si", "Si", "Si", "Si", "C", "C", "C", "C", "C", "C", "C", "C", "Si", "Si", "Si", "Si", "Si", "Si", "Si", "Si", "C", "C", "C", "C", "C", "C", "C", "C", "Si", "Si", "Si", "Si", "Si", "Si", "Si", "Si", "C", "C", "C", "C", "C", "C", "C", "C", "Si", "Si", "Si", "Si", "Si", "Si", "Si", "Si", "C", "C", "C", "C", "C", "C", "C", "C", "Si", "Si", "Si", "Si", "Si", "Si", "Si", "Si", "C", "C", "C", "C", "C", "C", "C", "C", "Si", "Si", "Si", "Si", "Si", "Si", "Si", "Si", "C", "C", "C", "C", "C", "C", "C", "C", "Si", "Si", "Si", "Si", "Si", "Si", "Si", "Si", "Ir", "Ir", "Ir", "Ir", "Ir", "Ir", "Ir", "Ir", "Ir", "La", "La", "Ir", "Ir", "Ir", "Ir", "Ir", "Ir", "Ir", "Ir", "La", "La", "Ir", "Ir", "Ir", "Ir", "Ir", "Ir", "Ir", "Ir", "Ir", "Ir", "La", "La", "Ir", "Ir"], "cartesian_positions_angstrom": [[-0.956, 11.081, -16.675], [-4.091, 7.985, -16.631], [1.978, 7.906, -16.415], [-1.012, 4.962, -16.461], [2.018, 4.844, -15.38], [-1.03, 1.732, -15.242], [-3.087, 3.831, -15.057], [-0.062, 6.951, -14.933], [0.55, 9.491, -14.931], [-2.556, 6.414, -14.976], [-4.233, 8.087, -14.354], [-1.144, 11.128, -14.4], [-5.017, 5.861, -14.2], [-1.958, 8.944, -14.193], [-0.893, 4.526, -13.646], [2.204, 7.602, -13.649], [-2.79, 3.305, -12.703], [0.304, 6.37, -12.661], [-0.125, 9.207, -12.62], [-3.192, 6.133, -12.629], [0.424, 3.003, -12.504], [3.506, 6.079, -12.502], [6.01, 6.112, -12.36], [2.932, 3.042, -12.347], [3.113, 7.768, -11.54], [0.035, 4.692, -11.538], [-0.022, 7.735, -11.439], [-3.106, 4.655, -11.455], [-0.022, 10.693, -11.395], [-3.095, 7.615, -11.394], [3.099, 4.626, -11.39], [0.02, 1.545, -11.398], [-1.529, 4.659, -10.389], [1.556, 7.739, -10.384], [-1.535, 1.579, -10.379], [1.545, 4.657, -10.372], [-1.543, 7.674, -10.338], [1.533, 10.753, -10.343], [-1.533, 10.746, -10.294], [-4.612, 7.665, -10.298], [-1.542, 3.11, -9.293], [1.536, 6.188, -9.289], [4.612, 6.18, -9.276], [1.534, 3.099, -9.277], [-1.53, 6.152, -9.256], [1.55, 9.234, -9.255], [-1.549, 9.21, -9.237], [-4.628, 6.131, -9.238], [-0.003, 3.092, -8.181], [3.076, 6.171, -8.179], [0.008, 6.165, -8.17], [-3.07, 3.088, -8.172], [6.148, 6.161, -8.161], [3.07, 3.082, -8.16], [-3.077, 6.148, -8.16], [0.002, 9.228, -8.159], [3.075, 4.629, -7.087], [-0.003, 1.551, -7.088], [0.003, 4.624, -7.086], [3.082, 7.704, -7.086], [-0.006, 10.774, -7.08], [-3.085, 7.695, -7.081], [-3.075, 4.616, -7.076], [0.003, 7.695, -7.075], [1.539, 4.621, -5.99], [4.614, 4.62, -5.989], [-1.539, 1.543, -5.99], [1.535, 1.542, -5.989], [1.538, 10.776, -5.988], [-1.541, 7.697, -5.988], [1.543, 7.698, -5.987], [-1.536, 4.62, -5.987], [-1.538, 3.08, -4.901], [-1.539, 6.158, -4.901], [-4.62, 6.159, -4.902], [1.539, 3.081, -4.903], [1.54, 6.159, -4.901], [1.539, 9.237, -4.901], [-1.541, 9.237, -4.902], [4.618, 6.16, -4.903], [0.0, 0.0, -3.81], [0.0, 3.079, -3.81], [-3.079, 3.079, -3.81], [-3.079, 6.157, -3.81], [3.079, 3.079, -3.81], [3.079, 6.157, -3.81], [0.0, 6.157, -3.81], [0.0, 9.236, -3.81], [0.0, 1.539, -2.721], [0.0, 4.618, -2.721], [-3.079, 4.618, -2.721], [-3.079, 7.696, -2.721], [3.079, 4.618, -2.721], [3.079, 7.696, -2.721], [0.0, 7.696, -2.721], [0.0, 10.775, -2.721], [1.539, 10.775, -1.633], [1.539, 1.539, -1.633], [4.618, 7.696, -1.633], [-1.539, 4.618, -1.633], [-1.539, 7.696, -1.633], [4.618, 4.618, -1.633], [1.539, 4.618, -1.633], [1.539, 7.696, -1.633], [-4.618, 6.157, -0.544], [1.539, 3.079, -0.544], [-1.539, 3.079, -0.544], [-1.539, 6.157, -0.544], [-1.539, 9.236, -0.544], [4.618, 6.157, -0.544], [1.539, 6.157, -0.544], [1.539, 9.236, -0.544], [-3.079, 3.079, 0.544], [-3.079, 6.157, 0.544], [0.0, 0.0, 0.544], [0.0, 3.079, 0.544], [0.0, 6.157, 0.544], [0.0, 9.236, 0.544], [3.079, 3.079, 0.544], [3.079, 6.157, 0.544], [-3.079, 4.618, 1.633], [-3.079, 7.696, 1.633], [0.0, 1.539, 1.633], [0.0, 4.618, 1.633], [0.0, 7.696, 1.633], [0.0, 10.775, 1.633], [3.079, 4.618, 1.633], [3.079, 7.696, 1.633], [4.618, 7.696, 2.721], [-1.539, 4.618, 2.721], [-4.618, 4.618, 2.721], [1.539, 1.539, 2.721], [1.539, 4.618, 2.721], [1.539, 7.696, 2.721], [-1.539, 7.696, 2.721], [4.618, 4.618, 2.721], [-1.539, 3.079, 3.81], [-1.539, 6.157, 3.81], [-4.618, 6.157, 3.81], [1.539, 3.079, 3.81], [1.539, 6.157, 3.81], [1.539, 9.236, 3.81], [-1.539, 9.236, 3.81], [4.618, 6.157, 3.81], [0.002, -0.006, 4.9], [-0.002, 3.071, 4.893], [-3.083, 3.08, 4.892], [-3.071, 6.16, 4.902], [3.088, 3.073, 4.904], [3.079, 6.15, 4.89], [-0.009, 6.158, 4.894], [0.001, 9.243, 4.9], [3.053, 7.689, 5.966], [-0.028, 4.612, 5.975], [-0.012, 7.707, 5.986], [0.003, 1.524, 5.99], [-3.077, 4.624, 5.989], [3.096, 4.61, 5.998], [-3.049, 7.692, 6.017], [0.019, 10.775, 6.017], [1.513, 4.615, 7.025], [4.583, 7.702, 7.032], [1.515, 7.687, 7.06], [-4.597, 7.688, 7.08], [-1.56, 4.604, 7.09], [-1.516, 10.793, 7.103], [-4.578, 4.631, 7.106], [-1.498, 7.697, 7.125], [1.483, 3.073, 8.096], [1.494, 6.145, 8.112], [-1.615, 3.053, 8.148], [4.595, 6.182, 8.148], [-1.48, 6.122, 8.211], [1.58, 9.205, 8.169], [-4.56, 6.185, 8.23], [-1.494, 9.271, 8.263], [3.031, 6.142, 9.17], [2.948, 3.34, 9.172], [-0.058, 0.459, 9.182], [-0.079, 2.89, 9.195], [0.049, 5.933, 9.331], [3.076, 9.11, 9.353], [0.193, 9.528, 9.36], [-2.818, 6.469, 9.464], [-4.694, 5.288, 10.307], [-1.646, 8.397, 10.458], [2.399, 4.741, 10.869], [-0.332, 4.225, 11.062], [2.863, 7.444, 11.061], [0.412, 6.685, 11.52], [-2.742, 3.724, 11.586], [0.799, 9.212, 11.622], [-2.394, 6.278, 11.87], [1.396, 1.949, 11.81], [4.903, 5.228, 11.991], [-1.14, 8.226, 13.126], [-4.389, 5.001, 13.14], [-1.424, 2.112, 13.042], [1.515, 5.156, 13.269], [0.137, 0.418, 14.518], [3.338, 3.596, 14.33], [-0.245, 10.166, 14.775], [-3.397, 7.199, 14.296], [1.81, 8.208, 14.338], [-1.312, 5.128, 14.456], [3.735, 6.149, 14.53], [0.788, 2.963, 14.494], [-4.271, 5.249, 15.873], [-1.531, 8.114, 15.926], [-1.351, 2.115, 15.735], [1.777, 4.997, 15.875], [-2.936, 3.482, 17.21], [0.267, 6.685, 17.118], [2.84, 7.086, 17.138], [-0.349, 4.122, 17.208], [4.837, 5.116, 17.503], [1.748, 1.988, 17.392], [0.643, 9.271, 17.052], [-2.308, 6.054, 17.404]]}, "structure_relaxed_in_r2scan": {"lattice_angstrom": [[6.157, 6.157, 0.0], [-6.157, 6.157, 0.0], [-0.376, 3.245, 35.173]], "species": ["Ir", "Ir", "Ir", "Ir", "La", "La", "Ir", "Ir", "Ir", "Ir", "Si", "Si", "Ir", "Ir", "Ir", "Ir", "Si", "Si", "Si", "Si", "Si", "Si", "Si", "Si", "C", "C", "C", "C", "C", "C", "C", "C", "Si", "Si", "Si", "Si", "Si", "Si", "Si", "Si", "C", "C", "C", "C", "C", "C", "C", "C", "Si", "Si", "Si", "Si", "Si", "Si", "Si", "Si", "C", "C", "C", "C", "C", "C", "C", "C", "Si", "Si", "Si", "Si", "Si", "Si", "Si", "Si", "C", "C", "C", "C", "C", "C", "C", "C", "Si", "Si", "Si", "Si", "Si", "Si", "Si", "Si", "C", "C", "C", "C", "C", "C", "C", "C", "Si", "Si", "Si", "Si", "Si", "Si", "Si", "Si", "C", "C", "C", "C", "C", "C", "C", "C", "Si", "Si", "Si", "Si", "Si", "Si", "Si", "Si", "C", "C", "C", "C", "C", "C", "C", "C", "Si", "Si", "Si", "Si", "Si", "Si", "Si", "Si", "C", "C", "C", "C", "C", "C", "C", "C", "Si", "Si", "Si", "Si", "Si", "Si", "Si", "Si", "C", "C", "C", "C", "C", "C", "C", "C", "Si", "Si", "Si", "Si", "Si", "Si", "Si", "Si", "C", "C", "C", "C", "C", "C", "C", "C", "Si", "Si", "Si", "Si", "Si", "Si", "Si", "Si", "Ir", "Ir", "Ir", "Ir", "Ir", "Ir", "Ir", "Ir", "Ir", "La", "La", "Ir", "Ir", "Ir", "Ir", "Ir", "Ir", "Ir", "Ir", "La", "La", "Ir", "Ir", "Ir", "Ir", "Ir", "Ir", "Ir", "Ir", "Ir", "Ir", "La", "La", "Ir", "Ir"], "cartesian_positions_angstrom": [[-0.878, 11.095, -16.716], [-4.122, 7.861, -16.675], [2.046, 7.984, -16.451], [-1.071, 4.87, -16.448], [2.039, 4.839, -15.422], [-1.083, 1.736, -15.259], [-3.183, 3.897, -14.94], [-0.092, 6.968, -14.979], [0.505, 9.499, -14.991], [-2.57, 6.424, -15.004], [-4.263, 8.074, -14.386], [-1.19, 11.093, -14.428], [-5.019, 5.839, -14.178], [-1.923, 8.865, -14.14], [-0.888, 4.545, -13.669], [2.182, 7.617, -13.668], [-2.771, 3.264, -12.661], [0.307, 6.348, -12.675], [-0.074, 9.188, -12.61], [-3.175, 6.109, -12.623], [0.44, 3.029, -12.502], [3.522, 6.112, -12.508], [5.979, 6.112, -12.35], [2.906, 3.037, -12.334], [3.104, 7.783, -11.509], [0.034, 4.704, -11.515], [-0.022, 7.714, -11.43], [-3.1, 4.639, -11.433], [-0.007, 10.676, -11.391], [-3.086, 7.594, -11.389], [3.104, 4.636, -11.394], [0.024, 1.551, -11.392], [-1.526, 4.652, -10.38], [1.55, 7.731, -10.375], [-1.528, 1.582, -10.373], [1.551, 4.664, -10.374], [-1.545, 7.66, -10.337], [1.534, 10.741, -10.339], [-1.527, 10.732, -10.302], [-4.608, 7.652, -10.301], [-1.54, 3.105, -9.274], [1.54, 6.184, -9.273], [4.619, 6.17, -9.276], [1.541, 3.093, -9.28], [-1.531, 6.144, -9.242], [1.546, 9.227, -9.242], [-1.552, 9.202, -9.233], [-4.63, 6.122, -9.232], [0.003, 3.085, -8.182], [3.081, 6.161, -8.179], [0.007, 6.16, -8.168], [-3.073, 3.083, -8.168], [6.148, 6.155, -8.162], [3.069, 3.076, -8.163], [-3.079, 6.144, -8.16], [-0.001, 9.221, -8.159], [3.076, 4.62, -7.081], [-0.004, 1.544, -7.082], [0.005, 4.618, -7.082], [3.084, 7.696, -7.083], [-0.006, 10.769, -7.078], [-3.085, 7.691, -7.078], [-3.074, 4.613, -7.069], [0.005, 7.69, -7.069], [1.539, 4.616, -5.989], [4.616, 4.616, -5.99], [-1.54, 1.538, -5.989], [1.536, 1.538, -5.991], [1.538, 10.774, -5.989], [-1.541, 7.695, -5.989], [1.545, 7.696, -5.987], [-1.534, 4.617, -5.986], [-1.538, 3.076, -4.899], [-1.539, 6.158, -4.898], [-4.62, 6.157, -4.899], [1.54, 3.075, -4.898], [1.541, 6.155, -4.899], [1.54, 9.236, -4.898], [-1.542, 9.235, -4.899], [4.619, 6.154, -4.898], [0.0, 0.0, -3.81], [0.0, 3.079, -3.81], [-3.079, 3.079, -3.81], [-3.079, 6.157, -3.81], [3.079, 3.079, -3.81], [3.079, 6.157, -3.81], [0.0, 6.157, -3.81], [0.0, 9.236, -3.81], [0.0, 1.539, -2.721], [0.0, 4.618, -2.721], [-3.079, 4.618, -2.721], [-3.079, 7.696, -2.721], [3.079, 4.618, -2.721], [3.079, 7.696, -2.721], [0.0, 7.696, -2.721], [0.0, 10.775, -2.721], [1.539, 10.775, -1.633], [1.539, 1.539, -1.633], [4.618, 7.696, -1.633], [-1.539, 4.618, -1.633], [-1.539, 7.696, -1.633], [4.618, 4.618, -1.633], [1.539, 4.618, -1.633], [1.539, 7.696, -1.633], [-4.618, 6.157, -0.544], [1.539, 3.079, -0.544], [-1.539, 3.079, -0.544], [-1.539, 6.157, -0.544], [-1.539, 9.236, -0.544], [4.618, 6.157, -0.544], [1.539, 6.157, -0.544], [1.539, 9.236, -0.544], [-3.079, 3.079, 0.544], [-3.079, 6.157, 0.544], [0.0, 0.0, 0.544], [0.0, 3.079, 0.544], [0.0, 6.157, 0.544], [0.0, 9.236, 0.544], [3.079, 3.079, 0.544], [3.079, 6.157, 0.544], [-3.079, 4.618, 1.633], [-3.079, 7.696, 1.633], [0.0, 1.539, 1.633], [0.0, 4.618, 1.633], [0.0, 7.696, 1.633], [0.0, 10.775, 1.633], [3.079, 4.618, 1.633], [3.079, 7.696, 1.633], [4.618, 7.696, 2.721], [-1.539, 4.618, 2.721], [-4.618, 4.618, 2.721], [1.539, 1.539, 2.721], [1.539, 4.618, 2.721], [1.539, 7.696, 2.721], [-1.539, 7.696, 2.721], [4.618, 4.618, 2.721], [-1.539, 3.079, 3.81], [-1.539, 6.157, 3.81], [-4.618, 6.157, 3.81], [1.539, 3.079, 3.81], [1.539, 6.157, 3.81], [1.539, 9.236, 3.81], [-1.539, 9.236, 3.81], [4.618, 6.157, 3.81], [0.002, -0.003, 4.906], [-0.001, 3.072, 4.895], [-3.083, 3.085, 4.892], [-3.073, 6.16, 4.905], [3.087, 3.078, 4.906], [3.08, 6.15, 4.893], [-0.009, 6.16, 4.895], [0.0, 9.247, 4.9], [3.049, 7.695, 5.957], [-0.03, 4.612, 5.969], [-0.017, 7.714, 5.972], [-0.0, 1.53, 5.993], [-3.081, 4.622, 5.99], [3.094, 4.614, 6.001], [-3.056, 7.696, 6.008], [0.018, 10.776, 6.019], [1.507, 4.626, 7.029], [4.575, 7.714, 7.03], [1.507, 7.703, 7.051], [-4.597, 7.7, 7.081], [-1.56, 4.606, 7.09], [-1.514, 10.798, 7.112], [-4.581, 4.622, 7.118], [-1.505, 7.711, 7.114], [1.481, 3.082, 8.092], [1.477, 6.168, 8.088], [-1.623, 3.061, 8.149], [4.594, 6.196, 8.139], [-1.501, 6.137, 8.182], [1.569, 9.201, 8.188], [-4.559, 6.184, 8.228], [-1.514, 9.279, 8.257], [3.024, 6.176, 9.148], [2.94, 3.344, 9.213], [-0.053, 0.446, 9.197], [-0.077, 2.909, 9.2], [0.026, 6.003, 9.323], [3.079, 9.109, 9.377], [0.174, 9.524, 9.388], [-2.879, 6.46, 9.406], [-4.728, 5.262, 10.353], [-1.635, 8.35, 10.432], [2.167, 4.822, 10.782], [-0.448, 4.303, 11.019], [2.882, 7.414, 11.063], [0.38, 6.737, 11.521], [-2.833, 3.662, 11.651], [0.623, 9.286, 11.739], [-2.411, 6.2, 11.752], [1.353, 1.932, 11.827], [4.744, 5.169, 11.977], [-1.358, 8.166, 13.11], [-4.392, 5.065, 13.145], [-1.501, 2.176, 13.132], [1.359, 5.056, 13.236], [-0.011, 0.358, 14.417], [3.278, 3.656, 14.418], [-0.275, 10.1, 14.715], [-3.617, 7.298, 14.418], [1.641, 8.172, 14.488], [-1.448, 5.177, 14.479], [3.538, 6.24, 14.364], [0.684, 2.924, 14.556], [-4.413, 5.26, 15.895], [-1.631, 8.142, 15.969], [-1.49, 2.051, 15.771], [1.625, 5.08, 15.854], [-3.094, 3.468, 17.172], [0.173, 6.744, 17.18], [2.74, 7.071, 17.255], [-0.517, 4.189, 17.171], [4.687, 5.181, 17.353], [1.656, 1.987, 17.37], [0.412, 9.392, 17.185], [-2.355, 6.0, 17.362]]}}], "notes_on_the_results": {"notes": ["the search could add or remove atoms at the chemical potentials given, as if from a reservoir, and the interface energy includes what that gained; had the two crystals been their only source, with pure elements left over, the same cells would give 1.13 J/m², or less if those elements reacted in turn"]}, "run_times": ["structure search with the learned potential PET-MAD, 3 runs (132 to 219 atoms): 616 to 1,260 s each on 16 vCPUs (AMD EPYC).", "r²SCAN relaxation in our DFT code, 2 runs (132 to 219 atoms): 128 to 434 s each on 16 vCPUs (AMD EPYC).", "r²SCAN single point in our DFT code (132 atoms): 314 s on 16 vCPUs (AMD EPYC).", "r²SCAN single point in our DFT code (219 atoms): 218 s on 16 vCPUs (AMD EPYC)."]}